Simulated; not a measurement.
{"formula": "AlAs", "space_group": "P6_3mc", "property": "Pockels effect", "method": {"name": "r²SCAN perturbation theory for χ⁽²⁾, the Raman tensors, the Born charges and the vibrations at Γ, in a clamped cell at 0 K and at low optical frequency", "program": "The DFT code for χ⁽²⁾, the Raman tensors and the refractive indices for the vibrations, the Born charges and the clamped permittivity for the crystal's structure, with our own scripts for combining those by Veithen, Gonze and Ghosez's formula", "known_error": "In our tests on ten bulk crystals with gaps over 1.5 eV in r²SCAN, a main entry was typically 16% from the measured one and 0.6 to 1.3 times it, but three or four times off against films of AlN and GaN, and other entries were rougher."}, "notes": ["r is in Voigt's notation, with x along a and z along c. Symmetry gives the entries that aren't listed, and all change sign in the inverted crystal.", "Each largest value is over all polarisations of the light and directions of the field. The field's sense, which isn't given, is the one that makes r positive, and its parts' signs follow that.", "A field E changes the refractive index n by −n³rE/2.", "The remaining notes are on the crystal's structure and ground state.", "The gap in r²SCAN is typically 20 to 30% too narrow, by our tests."], "values": {"largest_r_pm_per_V": 0.75, "largest_n3r_pm_per_V": 18.4, "largest_n3r_over_the_permittivity_along_the_field_pm_per_V": 1.73, "of_the_largest_r": {"light_polarised": "along c", "field": "along c", "electrons_part_pm_per_V": 1.59, "ions_part_pm_per_V": -0.84, "clamped_permittivity_along_the_field": 10.7, "vibrations_that_give_most": [{"frequency_cm-1": 354, "part_pm_per_V": -0.84, "kinetic_energy": "74% on Al and 26% on As"}]}, "r_pm_per_V": {"r33": -0.75, "r51": 0.45, "r13": 0.41}, "electrons_parts_pm_per_V": {"r33": -1.59, "r51": 0.69, "r13": 0.71}, "ions_parts_pm_per_V": {"r33": 0.84, "r51": -0.23, "r13": -0.3}, "refractive_indices_for_light_polarised": {"across c": 2.853, "along c": 2.91}}, "measured": ["Measured on AlAs (F-43m): refractive index 3.2 (300 K).", "Measured on AlAs (F-43m): refractive index 3.1 (approximate).", "Measured on AlAs (zincblende, F-43m): refractive index 3.3 (wavelength between 540 and 590 nm).", "Measured on AlAs (zincblende, F-43m): refractive index 3.178 (298 K, at band-gap photon energy).", "Measured on AlAs (zincblende, F-43m): refractive index 3.178 (at 573 nm).", "Measured on AlAs (zincblende, F-43m): refractive index 3.3 (at 500 nm)."], "structure": {"cell": {"a": 4.007, "c": 6.586}, "sites": [["Al", "2b", "1/3", "2/3", 0], ["As", "2b", "1/3", "2/3", 0.3744]], "relaxed_in": "r²SCAN", "starting_structure": "a calculated one from the Alexandria database"}, "ground_state": {"method": "r²SCAN", "program": "dft", "energy_above_hull_meV_per_atom": 6, "magnetic_order": "none"}, "notes_on_the_results": {"notes": ["The electrons' response keeps r²SCAN's own gap, which is about 2.1 eV on its k-mesh, though a mesh can miss the band edges. The cell is clamped, as above its acoustic resonances, so the part that a piezoelectric strain adds is left out.", "The product n³r is largest for about the same light and field as r.", "The ratio of n³r to the clamped permittivity along the field is largest for about the same light and field as r.", "The structure was relaxed with older ones. The vibrations and the Born charges have the older ones too.", "The remaining notes are on the crystal's structure and ground state.", "The crystal lies 6 meV per atom above another structure of this formula, a measured one (COD 1540257) in space group F-43m."]}, "run_times": {"this_property": ["r²SCAN DFPT Γ-point phonons, permittivity and Born charges with their ground state (4 atoms, 196 k-points, 600-point k-mesh for the density and further k-points of its own for the field's response): 38 s on 4 vCPUs (AMD EPYC).", "r²SCAN DFPT Raman tensors and χ⁽²⁾ with their ground state (4 atoms, 144 k-points, further k-points of its own for the field's response): 48 s on 16 vCPUs (Intel Xeon).", "Together these used 15 vCPU-minutes."]}}